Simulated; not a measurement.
{"formula": "LuIrZn4", "space_group": "F-43m", "property": "Bader charges", "method": {"name": "r²SCAN, with Bader's analysis of the density", "program": "our DFT code", "known_error": "In our tests on over 100 crystals, our DFT code's and VASP's mean charges of an element differed by 0.01 e in the median, and by about 0.3 e at most, in perchlorates, where our DFT code's match a calculation with all the electrons."}, "notes": ["A Bader charge is not an oxidation state: in a salt it's usually smaller, and in an alloy it also counts how the atoms share the space.", "Our own script averages the atoms' charges, and gives any maximum of the density on a bond between two like atoms of a non-metal or metalloid to those atoms.", "The values leave out spin–orbit coupling.", "The remaining notes are on the crystal's structure and ground state.", "In an intermetallic compound, boride, carbide or silicide of a transition metal, the gap in r²SCAN can be too wide as well as too narrow."], "structure": {"cell": {"a": 7.078}, "sites": [["Lu", "4a", 0, 0, 0], ["Ir", "4c", 0.25, 0.25, 0.25], ["Zn", "16e", 0.6241, 0.6241, 0.6241]], "relaxed_in": "r²SCAN", "starting_structure": "a calculated one from the Alexandria database"}, "values": {"mean_charges_e": {"Lu": 1.63, "Ir": -1.35, "Zn": -0.07}, "mean_basin_volumes_Å3": {"Lu": 13.3, "Ir": 23.4, "Zn": 13.0}}, "ground_state": {"method": "r²SCAN", "program": "our DFT code", "energy_above_hull_meV_per_atom": 0, "magnetic_order": "none"}, "run_times": {"this_property": ["Our DFT code, r²SCAN single point with Bader charges (6 atoms, 432 k-points): 17 s on 4 vCPUs (Intel Xeon)."]}}